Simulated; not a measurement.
{"formula": "Sr2Rh3Cu", "space_group": "R-3m", "property": "relaxed structure and formation energy", "method": {"name": "r²SCAN", "program": "dft", "known_error": "On alloys and other crystals with few anions or none in our tests, it missed measured formation enthalpies by 0.05 eV per atom and volumes by 1.5% on average. Its competing phases and elements may have used any of our builds. Put on one zero, their energies agreed within 0.13 meV per atom in nine of ten, but about one magnetic run in fifty ended in another state."}, "notes": ["A learned potential took the relaxation's first steps, and DFT finished it. No distortion of lower symmetry was looked for, except any that an order of spins or orbitals brings, so the crystal may be unstable against one.", "The hull is built from a list of measured and predicted phases of these elements, in the same method. Most of those were relaxed by a learned potential and then loosely by DFT, which in a few left the potential's cell as it was.", "In our tests the cohesive energies of 22 transition metals missed by 0.4 eV per atom on average, and a compound carries its elements' errors in proportion.", "The states at the Fermi level are averaged over about 0.1 eV.", "The formation energy is relative to fcc Sr (ferromagnetic in r²SCAN, unlike the real metal; the moments lower that metal by about 8 meV per Sr atom), fcc Rh and fcc Cu.", "Our list of phases has no other structure of this formula, so none was compared.", "The calculation leaves out spin–orbit coupling, which is strong on Rh, and can change or remove the moments, and with them the order and any gap.", "r²SCAN can give a metal moments that are too large, or that the real one lacks, and can choose the wrong order."], "caution": "Some of these results are doubtful; see the notes after them.", "structure": {"cell": {"a": 5.448, "c": 13.152}, "sites": [["Sr", "6c", 0, 0, 0.3768], ["Rh", "9d", 0.5, 0, 0.5], ["Cu", "3a", 0, 0, 0]], "relaxed_in": "r²SCAN", "before_relaxation": {"source": "a calculated one from the Alexandria database", "space_group": "R-3m", "cell": {"a": 5.512, "c": 13.243}, "sites": [["Sr", "6c", 0, 0, 0.376], ["Rh", "9d", 0.5, 0, 0.5], ["Cu", "3a", 0, 0, 0]]}}, "values": {"formation_energy_eV_per_atom": -0.248, "energy_above_hull_meV_per_atom": 0, "cohesive_energy_eV_per_atom": 4.22, "band_gap_eV": 0.0, "states_at_fermi_level_per_eV_per_atom": 0.6, "unenhanced_sommerfeld_coefficient_mJ_per_K2_per_mol_of_atoms": 1.42, "density_g_per_cm3": 8.07, "volume_Å3_per_atom": 18.78, "magnetic_order": "antiferromagnetic", "kind_of_order_is_decided_in_this_method": false, "net_moment_μB_per_formula_unit": 0.0, "dimensions_of_bonding": 3, "is_polar": false, "nearest_neighbours_Å": {"Rh–Cu": 2.7, "Sr–Rh": 3.17}, "neighbours": {"Sr": "9 Rh (6 at 3.17 and 3 at 3.18 Å), 3 Cu at 3.20 Å and 4 Sr (1 at 3.24 and 3 at 3.35 Å)", "Rh": "2 Cu at 2.70 Å, 4 Rh at 2.72 Å and 6 Sr (4 at 3.17 and 2 at 3.18 Å) [icosahedron]", "Cu": "6 Rh at 2.70 Å and 6 Sr at 3.20 Å [icosahedron]"}, "lowest_mixture_of_other_formulas": [{"formula": "SrRh2", "space_group": "Fd-3m", "share_of_atoms": 0.636, "formation_energy_eV_per_atom": -0.278, "structure_is_from": "the Materials Project"}, {"formula": "SrRhCu4", "space_group": "Cmmm", "share_of_atoms": 0.182, "formation_energy_eV_per_atom": -0.145, "structure_is_from": "our own calculations"}, {"formula": "Sr2RhCu", "space_group": "R3m", "share_of_atoms": 0.182, "formation_energy_eV_per_atom": -0.218, "structure_is_from": "OQMD"}], "energy_above_that_mixture_meV_per_atom": -6}, "notes_on_the_results": {"notes": ["The relaxed crystal is itself among the listed phases, one from Alexandria.", "The magnetic order is undecided, since the lowest states are too close to rank with confidence."]}, "run_times": {"relaxation_and_ground_state": ["The learned potential PET-MAD, first guess at the structure, which DFT may not use (6 atoms): 13 s on 4 vCPUs (AMD EPYC).", "r²SCAN single point, 8 runs: from 7 s (6 atoms, 7×7×7 k-mesh, spin-polarised, light settings) to 18 s (6 atoms, 400 k-points, spin-polarised, light settings) on 4 vCPUs, summing to 96 s.", "r²SCAN single point (12 atoms, 512 k-points, spin-polarised): 13 s on 16 vCPUs (AMD EPYC).", "r²SCAN relaxation (6 atoms, 7×7×7 k-mesh, spin-polarised, 5 steps): 6 s on 16 vCPUs (AMD EPYC).", "r²SCAN relaxation (12 atoms, 512 k-points, spin-polarised, 5 steps): 55 s on 4 vCPUs (Intel Xeon 6975P-C).", "r²SCAN single point (6 atoms, 7×7×7 k-mesh, spin-polarised, light settings): 22 s on 4 vCPUs (AMD EPYC).", "r²SCAN single point, 5 runs (12 atoms, spin-polarised, light settings): from 17 s to 74 s (both of those: 200 k-points) on 16 vCPUs, summing to 3.2 min.", "r²SCAN single point with band energies (12 atoms, 512 k-points, bands at 98 k-points, spin-polarised): 98 s on 4 vCPUs (Intel Xeon).", "Together these used 75 vCPU-minutes."]}}